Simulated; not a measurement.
{"formula": "NaBH4", "space_group": "P4_2/nmc", "property": "point defect", "of": {"defect": "interstitial Li"}, "method": {"name": "DD-RSH-CAM supercell at one k-point, with the atoms held where r²SCAN left them after a search in PBEsol, and corrected for its size", "program": "VASP 6.6.1, with our DFT code for the band gap and the permittivities, and pydefect 0.10.1 for the correction"}, "notes": ["Charges from +1 to −1 were calculated, in a supercell of 96 atoms whose images lie 10.4 Å apart. There, at one mean-value k-point, away from Γ, VASP relaxed seven defect structures with PBEsol, and then, with r²SCAN, the best at each charge that the defect held. A relaxation stops, often at its first step in the second functional, once it is predicted to gain under 4 meV more in the first or 8 meV in the second, and that gain is counted. One that runs out of steps may have up to 50 meV left. The size correction (after Kumagai and Oba) uses a static permittivity of 4.9 to 7.6 by axis.", "Only its likeliest places were calculated, so a lower one may have been missed. Only the nearest neighbours are listed, so longer bonds may be left out.", "The remaining notes are on the crystal's structure and ground state.", "The gap in r²SCAN is typically 20 to 30% too narrow, by our tests."], "caution": "Some of these results are doubtful; see the notes after them.", "values": {"host_band_gap_eV": 9.95, "stable_charges": [1, 0], "further_charges_may_be_stable": true, "transition_levels": [{"charges": "+1/0", "above_valence_band_eV": 7.8, "below_conduction_band_eV": 2.14}]}, "structure": {"origin_choice": 2, "cell": {"a": 4.294, "c": 5.802}, "sites": [["Na", "2a", 0.75, 0.25, 0.75], ["B", "2b", 0.75, 0.25, 0.25], ["H", "8g", 0.25, 0.5175, 0.6295]], "relaxed_in": "r²SCAN", "starting_structure": "a calculated one from the Materials Project"}, "ground_state": {"method": "r²SCAN", "program": "our DFT code", "energy_above_hull_meV_per_atom": 0, "magnetic_order": "none"}, "notes_on_the_results": {"notes": ["VASP then ran DD-RSH-CAM on three of the defect's structures and on the perfect cell, with the atoms held. Those are the states that were stable in r²SCAN or might become so, and the hybrid hasn't tested any other charge. The valence-band top is the perfect cell's highest level, moved by r²SCAN's step from its k-point to the true top, and the gap of 9.9 eV is DD-RSH-CAM's by our DFT code. DD-RSH-CAM's share of exact exchange falls from 100% at short range to 40% at long range, which is the inverse of the crystal's electronic permittivity, and is half way between at 0.4 Å.", "The study in r²SCAN has these doubts. A charge more negative than 0 would be unusual for this defect, and isn't counted. Whether a charge more negative than 0 is stable isn't known, since that turns on an energy that this method can't give. The hybrid ran only on its structures, so a level beside a charge of −1 isn't settled here either.", "As the Fermi level rises through the gap, the defect's charge seems to go from +1 to 0, then −1. (+1/0) lies 7.80 eV above the valence-band top and 2.14 eV below the conduction-band bottom. (0/−1) isn't settled, and came out 8.30 eV above the valence-band top and 1.64 eV below the conduction-band bottom.", "Counting from the valence-band top, the study from r²SCAN's energies, in HSE06's gap of 7.6 eV, has (+1/0) at 6.33 eV; (0/−1) at 6.92 eV. That puts (+1/0) 1.29 eV and (0/−1) 0.70 eV below HSE06's conduction-band bottom. Not all of that study's levels are settled.", "At a charge of +1, it has 8 H at 1.82 to 2.20 Å and 2 B at 2.19 Å. At a charge of 0, with one unpaired electron and 53% of the atoms' spin on one Li and one Na, it has 6 H at 1.93 to 2.18 Å and 2 B at 2.34 Å, and one Na atom has moved 1.0 Å away from it. At a charge of −1, it has 5 H at 1.90 to 2.04 Å, and one Na atom has moved 1.1 Å away from it.", "At a charge of −1 at least one starting structure didn't settle, or rearranged the whole cell, and is left out. At a charge of −1 the defect has more electrons than its kind usually holds. The extra electrons may be trapped on the host's atoms beside it, and no run shows whether they would be lower if trapped far away."], "on_the_method": {"known_error": "This sort of defect wasn't checked systematically, but donors' levels deeper than 0.1 eV were 0.4 eV from measured ones on average, and anion vacancies' 0.2 eV."}}, "run_times": {"this_property": ["Our DFT code, r²SCAN DFPT permittivity and Born charges with their ground state (12 atoms, 96 k-points, further k-points of its own for the field's response): 9 s on 4 vCPUs (Intel Xeon).", "Our DFT code, RPA@r²SCAN dielectric matrix at one q-point with its ground state (12 atoms, 4 k-points, 960 empty bands, 150 eV screening cutoff): 8 s on 16 vCPUs (AMD EPYC).", "Our DFT code, DD-RSH-CAM single point (12 atoms, 54 k-points): 9 s on 16 vCPUs (AMD EPYC).", "Our DFT code, DD-RSH-CAM's screened stand-in single point with band energies (12 atoms, 54 k-points, bands at 4 k-points): 15 s on 16 vCPUs (AMD EPYC).", "Our DFT code, r²SCAN single point, 2 runs (12 atoms): 5 s (96 k-points) and 5 s (360 k-points) on 4 vCPUs (Intel Xeon).", "Our DFT code, HSE06 single point with band energies (12 atoms, 54 k-points, bands at 4 k-points): 10 s on 16 vCPUs (AMD EPYC).", "Our DFT code, r²SCAN single point with band energies (12 atoms, 245 k-points, bands at 4 k-points): 4 s on 4 vCPUs (AMD EPYC).", "Our DFT code, r²SCAN DFPT Γ-point phonons, permittivity and Born charges with their ground state (12 atoms, 96 k-points, further k-points of its own for the field's response): 17 s on 4 vCPUs (Intel Xeon Platinum 8488C).", "pydefect, finite-size charge corrections, 9 runs: 2 to 3 s each on 4 vCPUs, summing to 21 s.", "Its runs, timed or not, include those on the perfect crystal, and the semilocal search for the defect's structures."]}}